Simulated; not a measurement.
{"formula": "Hf2ZrPd3", "space_group": "P4/mmm", "property": "plasma frequency and Fermi velocity", "method": {"name": "r²SCAN", "program": "The DFT code and BoltzTraP2 26.3.1", "known_error": "In our tests on 28 metals, its plasma frequencies missed the measured ones by 13% in the median and were mostly too high, most of all in the magnets Fe and FeSn, at 1.7 and 2.6 times the measured."}, "notes": ["BoltzTraP2 interpolated the bands from 459 irreducible k-points. The sums over the Fermi surface are at 300 K, without spin–orbit coupling. The plasma frequency is Drude's, unscreened. All electrons are taken to have one mean free path λ, which isn't calculated. Correlations that make electrons heavier are left out.", "These are the figures of the magnetic order that is given, and can change much with that order."], "caution": "The crystal's structure or ground state is in some doubt; see the notes after the results.", "values": {"plasma_frequency_eV": 4.85, "rms_fermi_velocity_1e5_m_per_s": 4.67, "resistivity_times_mean_free_path_1e-16_ohm_m2": 10.3, "lowest_plasma_frequency_eV": 2.8, "highest_plasma_frequency_eV": 5.61, "resistivity_times_mean_free_path_along_best_axis_1e-16_ohm_m2": 7.86, "resistivity_times_mean_free_path_along_worst_axis_1e-16_ohm_m2": 27.7, "spin_polarisation_of_current_percent": -1}, "structure": {"cell": {"a": 3.327, "c": 9.988}, "sites": [["Hf", "2g", 0, 0, 0.3345], ["Zr", "1a", 0, 0, 0], ["Pd", "1d", 0.5, 0.5, 0.5], ["Pd", "2h", 0.5, 0.5, 0.1898]], "relaxed_in": "r²SCAN", "starting_structure": "a calculated one from the Alexandria database"}, "ground_state": {"method": "r²SCAN", "program": "dft", "energy_above_hull_meV_per_atom": 75, "magnetic_order": "ferromagnetic", "kind_of_order_is_decided_in_this_method": false}, "notes_on_the_results": {"notes": ["The plasma frequency is 5.61 eV in the ab plane and 2.80 along c, with a root mean square of 4.85.", "The resistivity times λ is 7.86 × 10⁻¹⁶ Ω m² in the ab plane and 27.7 along c, with a harmonic mean of 10.3.", "The mean plasma frequency is 3.41 eV for the majority spin and 3.46 eV for the minority spin, which add in squares. In these sums the two spins have 0.38 and 0.39 states per eV and atom, with root-mean-square velocities of 4.67 and 4.67 × 10⁵ m/s. With one relaxation time, the current's spin polarisation is 1%, in favour of the minority spin.", "The remaining notes are on the crystal's structure and ground state.", "The magnetic order is undecided, since the lowest states are too close to rank with confidence. DFT often gives a metal weak moments that the real one lacks, so this one's may not be real."]}, "run_times": {"this_property": ["r²SCAN single point with band energies, 5 runs (6 atoms, 1,024 k-points, spin-polarised): from 16 s (bands at 84 k-points) to 24 s (bands at 320 k-points) on 16 vCPUs (AMD EPYC), summing to 1.7 min.", "BoltzTraP2, band interpolation and Boltzmann transport, 3 runs (6 atoms, 12 bands): from 8 s (84 irreducible k-points) to 9 s (459 irreducible k-points) on 4 vCPUs (AMD EPYC), summing to 26 s.", "Together these used 29 vCPU-minutes."]}}